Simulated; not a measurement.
{"formula": "Ag2PdSnF8", "space_group": "P-1", "property": "Mössbauer parameters", "of": {"nucleus": "119Sn"}, "method": {"name": "r²SCAN", "program": "dft", "known_error": "In our tests its isomer shifts missed 27 measured ones by 0.12 mm/s on average, and its splittings were typically a quarter off, and too large for tin(II)."}, "notes": ["The parameters are for atoms at rest. Velocities are for the γ ray of 23.87 keV. The splitting has the sign of eQVzz, for the excited level's tabulated quadrupole moment Q of −132 mb (Stone, IAEA, INDC(NDS)-0833, 2021).", "The isomer shift is against CaSnO₃ or SnO₂, from the density at the nucleus by a straight line that is fitted to the measured shifts of 27 sites. How well it ranks similar crystals hasn't been tested.", "Spin–orbit coupling is left out, which can move the gradients at and beside Sn. In our tests it moved some heavy elements' by next to nothing, and Bi's in Bi₂Se₃ by over half.", "The remaining notes are on the crystal's structure and ground state.", "r²SCAN puts Cu's and Ag's filled d levels too high, so such a compound's gap is typically 1 to 2 eV too narrow, and can close."], "values": {"sites": {"Sn": {"isomer_shift_mm_per_s": -0.17, "quadrupole_splitting_mm_per_s": -1.1, "Vzz_1e21_V_per_m2": 13.0, "asymmetry": 0.38, "Vzz_axis": "towards a neighbouring F"}}}, "structure": {"cell": {"a": 4.857, "b": 5.251, "c": 7.202, "alpha": 84.71, "beta": 87.82, "gamma": 85.19}, "sites": [["Ag", "2i", 0.4342, 0.5109, 0.7518], ["Pd", "1a", 0, 0, 0], ["Sn", "1b", 0, 0, 0.5], ["F", "2i", 0.1357, 0.1256, 0.7376], ["F", "2i", 0.1197, 0.2972, 0.3445], ["F", "2i", 0.3076, 0.7352, 1.0121], ["F", "2i", 0.3519, 0.7965, 0.461]], "relaxed_in": "r²SCAN", "starting_structure": "a calculated one from the Alexandria database"}, "ground_state": {"method": "r²SCAN", "program": "dft", "energy_above_hull_meV_per_atom": 48, "magnetic_order": "none"}, "notes_on_the_results": {"notes": ["By Löwdin's projections, Sn's valence shell holds 0.73 s and 1.22 p electrons, of which the p orbital along the axis of Vzz holds 0.40 electrons, and the two across it 0.41 each on average. These counts move charge from anions to cations, so they compare only between sites with like neighbours, and to about 0.03 electron. In our tests an imbalance of under 0.2 electron followed the gradient poorly. In a few test crystals an s electron was worth about +3.6 mm/s of shift, and a p electron −0.4."]}, "run_times": {"this_property": ["r²SCAN single point with electric field gradients (12 atoms, 224 k-points): 10 s on 16 vCPUs (AMD EPYC).", "r²SCAN single point (12 atoms, 224 k-points): 11 s on 16 vCPUs (AMD EPYC).", "Together these used 5.6 vCPU-minutes."]}}